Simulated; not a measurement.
{"formula": "C10H10Cl4I2N2O2U", "space_group": "C2/m", "property": "spin–orbit splittings at the band edges", "method": {"name": "r²SCAN with spin–orbit coupling", "program": "dft", "known_error": "In our tests on 11 semiconductors with no atom heavier than tellurium, r²SCAN's split-off energies were typically 5% under the measured ones (in Carrier and Wei, arXiv:cond-mat/0403409), while its gaps are usually too narrow, and its spin splittings have had only one test against measurement (Sakano et al., arXiv:1205.3005)."}, "notes": ["The bands, and so the gap, were made self-consistent with spin–orbit coupling, with no atom moved.", "The crystal has an inversion, which with time reversal keeps every level twofold, so no band's spins are split.", "Coordinates of k are in the reciprocal axes of the conventional cell.", "The remaining notes are on the crystal's structure and ground state.", "In a crystal of molecules, the gap in r²SCAN+rVV10 was typically 35 to 45% narrower than by G₀W₀ in our tests.", "With spin–orbit coupling a gap in r²SCAN+rVV10 is usually too narrow, so it needn't be nearer the real one than the gap without."], "structure": {"cell": {"a": 15.883, "b": 8.566, "c": 6.993, "beta": 103.44}, "sites": [["N", "4i", 0.4153, 0, 0.3087], ["H", "4i", 0.445, 0, 0.1932], ["H", "8j", 0.0849, 0.2585, 0.6882], ["H", "8j", 0.1597, 0.2475, 0.4089], ["U", "2a", 0, 0, 0], ["C", "4i", 0.3328, 0, 0.6077], ["C", "8j", 0.1037, 0.3622, 0.6197], ["C", "8j", 0.145, 0.3588, 0.4673], ["O", "4i", 0.0313, 0, 0.7714], ["I", "4i", 0.2634, 0, 0.8262], ["Cl", "4g", 0, 0.3099, 0], ["Cl", "4i", 0.1668, 0, 0.1893]], "relaxed_in": "r²SCAN+rVV10", "starting_structure": "a measured one from the Crystallography Open Database"}, "values": {"r²SCAN_gap_without_the_coupling_eV": 2.34, "r²SCAN_gap_with_the_coupling_eV": 2.04, "valence_top_at": "zone-boundary point k = (1, 0, 0)", "conduction_bottom_at": "zone-boundary point k = (0.5, 0.5, 0)", "valence_spin_splitting_meV": 0, "valence_spin_splitting_coefficient_α_eV_Å": 0, "conduction_spin_splitting_meV": 0, "conduction_spin_splitting_coefficient_α_eV_Å": 0}, "ground_state": {"method": "r²SCAN+rVV10", "program": "dft", "energy_above_hull_meV_per_atom": 202, "magnetic_order": "none"}, "notes_on_the_results": {"notes": ["Without the coupling, neither edge is a threefold level that lies clear of the other bands, so no split-off energy is given."]}, "run_times": {"this_property": ["r²SCAN single point (31 atoms, 24 k-points): 17 s on 4 vCPUs (Intel Xeon).", "r²SCAN single point (31 atoms, 96 k-points): 14 s on 16 vCPUs (Intel Xeon).", "r²SCAN single point with band energies, 3 runs (31 atoms, 24 k-points): from 5 s (bands at 15 k-points) to 25 s (bands at 64 k-points) on 16 vCPUs, summing to 41 s.", "r²SCAN+SOC single point with band energies (31 atoms, 24 k-points, with a search for the band edges over many further k-points): 30 s on 16 vCPUs (Intel Xeon).", "Together these used 24 vCPU-minutes."]}}